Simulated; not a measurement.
{"formula": "MgTi4GaN2", "space_group": "P-6m2", "property": "Bader charges", "method": {"name": "r²SCAN, with Bader's analysis of the density", "program": "our DFT code", "known_error": "In our tests on over 100 crystals, our DFT code's and VASP's mean charges of an element differed by 0.01 e in the median, and by about 0.3 e at most, in perchlorates, where our DFT code's match a calculation with all the electrons."}, "notes": ["Sites are numbered by element in the order of the structure's list, and are given only where an element's atoms differ by 0.05 e or more.", "A Bader charge is not an oxidation state: in a salt it's usually smaller, and in an alloy it also counts how the atoms share the space.", "Our own script averages the atoms' charges, and gives any maximum of the density on a bond between two like atoms of a non-metal or metalloid to those atoms.", "Electrons between the atoms, as in an electride, count as an atom's unless the density has a maximum there."], "caution": "Some of these results are doubtful; see the notes after them.", "values": {"mean_charges_e": {"Mg": null, "Ti": 0.92, "Ga": -1.0, "N": -1.94}, "charges_of_unlike_sites_e": {"Ti1": 1.45, "Ti2": 0.4}, "mean_basin_volumes_Å3": {"Mg": 8.0, "Ti": 14.1, "Ga": 21.0, "N": 11.6}, "electrons_outside_the_atoms_per_formula_unit": null}, "structure": {"cell": {"a": 3.02, "c": 13.889}, "sites": [["Mg", "1a", 0, 0, 0], ["Ti", "2g", 0, 0, 0.3448], ["Ti", "2h", "1/3", "2/3", 0.1819], ["Ga", "1d", "1/3", "2/3", 0.5], ["N", "2i", "2/3", "1/3", 0.262]], "relaxed_in": "r²SCAN", "starting_structure": "a calculated one from the Open Quantum Materials Database"}, "ground_state": {"method": "r²SCAN", "program": "our DFT code", "energy_above_hull_meV_per_atom": 60, "magnetic_order": "none"}, "notes_on_the_results": {"notes": ["The density has maxima away from the nuclei, whose 0.12 electrons per formula unit belong to no atom.", "Some are so faint that a small change of the density could remove them. Mg has +1.31 e with them and about +1.19 without, so its charge is not settled."]}, "run_times": {"this_property": ["Our DFT code, r²SCAN single point with Bader charges (8 atoms, 1,024 k-points): 21 s on 4 vCPUs (AMD EPYC)."]}}